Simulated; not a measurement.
{"formula": "Fe14NiIr", "space_group": "Cmmm", "property": "magnetocrystalline anisotropy and orbital moments", "method": {"name": "r²SCAN with spin–orbit coupling, in the projected form, by second variation, summed by tetrahedra, without the spins' canting", "program": "dft", "known_error": "On 20 ferromagnetic metals in our tests, given their measured structures and orders, it had the measured easy direction for 16 and the anisotropy constant within a factor of two for 10, but another order can reverse its sign. r²SCAN has no unique form for spins that can tilt. On 60 random magnets with small cells, in the DFT code but with smearing, older PAW data and coarser k-meshes, the spin–orbit part in its multicollinear form, which we trust less, differed from the projected form's by a median of 21%, and had the other sign for 6."}, "notes": ["These values belong to the calculated collinear order, which may well not be the real one, and another order would have others.", "The anisotropy field is 2K/M, the magnetic hardness is √(K/μ₀M²), and the bound on the energy product is for a coercivity as large as that field.", "With so heavy an element, second variation can be a third off a self-consistent result.", "The anisotropy is for 0 K, and includes the dipolar energy. We haven't tested the orbital moments against measurements.", "An element's sites are numbered as they come in the structure.", "The remaining notes are on the crystal's structure and ground state.", "r²SCAN puts the magnetic metals Cr, Fe and Co too low in energy beside many of their compounds, so one that has been made can seem unstable, most of all where that element is among its competing phases.", "The magnetic orders were compared without spin–orbit coupling, which is strong on Ir, and can change which is lowest.", "r²SCAN can give a metal moments that are too large, or that the real one lacks, and can choose the wrong order."], "values": {"anisotropy_constant_MJ_per_m3": 0.22, "anisotropy_energy_meV_per_magnetic_atom": 0.017, "easy_axis": "b", "hard_axis": "a", "direction_is_clear_of_the_k_point_error": true, "anisotropy_field_T": 0.23, "magnetic_hardness_parameter": 0.22, "bound_on_the_energy_product_kJ_per_m3": 393, "spin_magnetisation_T": 2.41, "orbital_moments_μB": {"spins along b": {"Fe1": 0.05, "Fe2": 0.051, "Fe3": 0.049, "Fe4": 0.056, "Fe5": 0.049, "Fe6": 0.059, "Ni": 0.059, "Ir": 0.07}, "spins along c": {"Fe1": 0.045, "Fe2": 0.048, "Fe3": 0.05, "Fe4": 0.077, "Fe5": 0.05, "Fe6": 0.052, "Ni": 0.062, "Ir": 0.072}}}, "structure": {"cell": {"a": 5.745, "b": 8.192, "c": 8.121}, "sites": [["Fe", "2a", 0, 0, 0], ["Fe", "2b", 0.5, 0, 0], ["Fe", "4e", 0.25, 0.25, 0], ["Fe", "4f", 0.25, 0.25, 0.5], ["Fe", "8n", 0, 0.2498, 0.2489], ["Fe", "8o", 0.2529, 0, 0.2451], ["Ni", "2c", 0.5, 0, 0.5], ["Ir", "2d", 0, 0, 0.5]], "relaxed_in": "r²SCAN", "starting_structure": "a calculated one from the Alexandria database"}, "ground_state": {"method": "r²SCAN", "program": "dft", "energy_above_hull_meV_per_atom": 8, "magnetic_order": "ferromagnetic"}, "notes_on_the_results": {"notes": ["Spin–orbit coupling is added to the collinear state by second variation. In r²SCAN the spin moments within atomic spheres are Fe1 2.76, Fe2 2.72, Fe3 2.83, Fe4 2.98, Fe5 2.76, Fe6 2.89, Ni 1.08, Ir 0.74 μB. The magnetic atoms are taken to be those of Fe1, Fe2, Fe3, Fe4, Fe5, Fe6 and Ni.", "The easiest direction is b. Spins along c cost 0.0172 meV per magnetic atom more, and along a, the hardest, 0.1128. The barrier between the first two is K = 0.217 MJ/m³, to within about 0.033 from the k-points and how they are summed.", "In meV per magnetic atom, the energy along c less that along b is made of +0.0128 from spin–orbit coupling in second variation with smearing, +0.0048 from removing the smearing and −0.0003 from the dipolar fields between the atoms (without a sample's shape). Half the change in each element's spin–orbit energy is Fe +0.0113, Ni +0.0023, Ir −0.0078. That splits what two elements cause together equally between them, and would add up to the first part if second order were exact. Here the shares add up to +0.0058, which is far from it, so they are at best a rough guide to which element causes the anisotropy.", "Orbital moments are means over a site's atoms, projected on orthogonalised (Löwdin) atomic orbitals, in second variation, and positive where parallel to the atom's spin.", "The dipolar part is summed over the spin density of the run without spin–orbit coupling. It leaves out each atom's field on itself, taking an atom to be all the points that lie nearest to it. With touching spheres as the atoms, it would be −0.0004 meV per magnetic atom, in place of −0.0003.", "In its projected form, r²SCAN sees the spin density only along the direction that is being tested, so a tilt of the spins away from that direction has no exchange field. Symmetry lets the spins cant when they lie along some of these directions. The projected form leaves out the energy of that canting, which can exceed the whole anisotropy, and reverse its sign.", "The finest k-mesh has 6,912 points. The directions' energies are summed on it by tetrahedra, which have no smearing but converge more slowly with the k-mesh. The density, the spin and orbital moments and the elements' shares have a Gaussian smearing of 0.1 eV. The PAW data and the cutoff, of 627 eV, are the defaults of the DFT code."]}, "run_times": {"this_property": ["r²SCAN single point (16 atoms, 256 k-points, spin-polarised): 38 s on 8 vCPUs (Intel Xeon).", "NumPy and SciPy, dipolar sum over the spin density: 5 s on 8 vCPUs (Intel Xeon).", "r²SCAN single point with force-theorem magnetic anisotropy, continued from the converged state, 2 runs (16 atoms, 256 k-points, spin-polarised): 7.9 min (2,048-point k-mesh for the non-self-consistent bands) and 21 min (6,912-point k-mesh for the non-self-consistent bands) on 8 vCPUs (Intel Xeon).", "Together these used 4.0 vCPU-hours."]}}